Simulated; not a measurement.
{"material": "amorphous SiO₂/largely crystalline HfO₂ with an oxide layer of 50% Dy and 50% Zr, at 3.6×10¹⁴ cations/cm²", "family": "thinner and thicker dipole layers between amorphous silica and largely crystalline hafnia", "design": {"dopant": "Dy", "codopant": "Zr", "share": 50, "cations": 4}, "added_cations_1e14_per_cm2": {"Dy": 1.81, "Zr": 1.81}, "method": "Learned potentials made this structure. NEP89 quenched the two films, and PET-MAD relaxed them, and then, with every mass set to 25 u, melted the middle of the stack at 5000 K, held it at 3200 K for 4.5 ps, cooled it to 1400 K in 9 ps and then to 100 K, and relaxed it. r²SCAN in our DFT code at 500 eV (PAW, Γ point, dipole correction) then relaxed it for up to 12 steps, towards 0.12 eV/Å. Atoms tagged 0 stayed where the potentials put them, and those tagged 2 moved as one body. The undoped stacks' and crystalline oxides' values were calculated beforehand in our DFT code, with the same PAW files. A threshold shift is the vacuum step of a blank, which is the same stack with a layer of HfO₂, less this stack's. The learned potential is poor for open 4f shells, so it melted Y in place of Dy, and only the DFT relaxation tells the two apart. There Dy is trivalent, with its 4f electrons held in the core, so their levels are left out of the gap. The blank's layer has as many cations as this one. What HSE06 adds to the blank is taken from a blank with eight. No cell was tested for whether bonds still join the silica to the hafnia.", "check_against_measurements": "At this dose the method failed its check. With La, Al and Y, mean shifts from the blank were 0.165 V off, where predicting no shift gives 0.166, though the three came out in the measured order. From the stack with no layer, which wasn't the check's zero, they were 0.05 V off. The measured values were interpolated or scaled from other doses, and the other elements and quantities are unchecked at this one. Measured with Dy alone, in other stacks: about −0.25 V from a 1 nm cap, of which an unknown share reached the interface (Van Elshocht et al., Journal of Vacuum Science and Technology B 27, 209, 2009). No measured shift was compared for Zr.", "limits": "There is no silicon channel, gate metal or fixed charge, and the layer was put at the interface by hand. The potentials have no explicit long-range electrostatics. PET-MAD's energies favour large dipoles more than r²SCAN's do, so it probably exaggerates differences between layers. The slab's free faces can set its gap. The melt's height is fixed by an assumed volume for each oxide, which the added thickness mostly repeats.", "note": "This is one small glass. Its step scatters from glass to glass by 0.6 to 1.2 V, depending on the layer, so only the mean of many is a prediction. A state's shares are as our DFT code divides it among the atoms, and another division would give other shares.", "caution": "Some of these results are doubtful; see the notes after them.", "zero_of_the_shifts": "The blank only adds HfO₂ to HfO₂, which should shift nothing, yet its vacuum step lies 0.21 ± 0.05 V from that of the stack with no layer, for an unknown cause. So the zero of these shifts is unsure by about that much, and those from the blank were mostly more negative than the measured ones. This layer's mean shift is negative from the blank and positive from the stack with no layer, so the calculation doesn't show which way it moves a threshold.", "threshold_shift_of_all_cells_V": {"mean": -0.064, "standard_error": 0.065, "cells": 128, "mean_from_the_stack_with_no_layer": 0.15}, "r2SCAN": {"vacuum_step_hafnia_less_silica_eV": -0.808, "slab_gap_eV": 4.025, "highest_filled_state_shares": {"O": 0.93, "Si": 0.0, "Hf": 0.06, "Zr": 0.0, "Dy": 0.0}, "lowest_empty_state_shares": {"O": 0.35, "Si": 0.01, "Hf": 0.23, "Zr": 0.41, "Dy": 0.01}, "threshold_shift_V": -0.464, "largest_force_left_eV_per_angstrom": 0.055, "dopants": {"Dy": {"effective_coordination_number": 5.13, "oxygen_bond_angstrom": 2.309, "share_of_its_oxygens_on_Si": 0.7, "share_of_its_oxygens_on_Hf": 0.4}, "Zr": {"effective_coordination_number": 4.62, "oxygen_bond_angstrom": 2.048, "share_of_its_oxygens_on_Si": 0.11, "share_of_its_oxygens_on_Hf": 0.78}}, "Si_O_Si_bridges": 42, "oxygens_on_one_Si": 12, "O_O_bonds": 0}, "structure_from_the_learned_potentials": {"cell_angstrom": [10.5, 10.5, 28.0], "elements": "O Si O O O Si Si Si Si O O Si O O O O Si O O O O O O Si O Si O O O O O Si O O O O Si O O Si O O Si O Si Si O O O Si Si Si Si O Si Si O Si O O O Si Si O O O O O O O O O O Hf O O O Hf Hf Hf O O O Hf O O O O Hf Hf Hf Hf O Hf Hf O O O O O Hf Hf O O O Hf Hf Hf O O O O O O O Hf O O O O O O O Hf O O Hf Hf Hf O O Hf O O O O Hf O O O O O O Hf O O Zr Zr O O O O Dy Dy O", "tags": "10011101111111000001100011010111011110101011100001010001110100000111000122221112212121111111212211222121222122221112111221121212211122112211221211111111111", "positions_angstrom": [[4.475, 9.089, 11.958], [4.524, 10.298, 5.885], [1.972, 4.996, 6.431], [3.38, 0.105, 9.842], [3.948, 4.562, 10.954], [7.804, 7.627, 16.454], [3.104, 3.962, 7.002], [0.088, 5.311, 11.512], [5.813, 9.139, 11.098], [0.91, 8.523, 10.268], [0.423, 5.76, 13.042], [0.761, 9.412, 11.622], [3.203, 1.578, 12.151], [7.286, 2.575, 10.136], [4.598, 0.019, 7.523], [3.506, 0.895, 5.222], [0.924, 6.164, 6.896], [7.426, 4.479, 6.278], [9.435, 8.549, 8.595], [9.604, 3.992, 11.694], [6.659, 0.029, 11.336], [1.912, 10.171, 6.827], [0.801, 6.593, 8.466], [9.848, 1.529, 6.23], [1.935, 8.907, 12.609], [6.927, 6.2, 11.948], [3.828, 8.836, 5.661], [8.537, 1.584, 12.158], [4.62, 3.964, 6.334], [8.029, 6.274, 13.103], [7.141, 5.278, 10.646], [10.441, 7.531, 9.465], [3.237, 8.404, 8.18], [3.84, 8.543, 14.37], [7.364, 9.094, 16.939], [1.41, 4.851, 10.642], [2.529, 1.149, 10.751], [7.57, 10.186, 7.478], [6.754, 6.957, 15.428], [2.565, 8.672, 6.705], [9.848, 9.186, 12.368], [9.697, 3.078, 6.636], [7.768, 1.157, 10.803], [3.369, 6.711, 12.444], [3.385, 8.276, 12.872], [2.15, 1.126, 6.105], [9.974, 0.565, 7.543], [9.91, 5.659, 6.512], [6.497, 2.114, 6.866], [2.728, 4.143, 9.959], [7.138, 0.727, 6.295], [9.354, 2.842, 12.83], [8.919, 4.444, 6.984], [8.658, 4.427, 8.603], [4.135, 9.626, 8.808], [7.329, 4.111, 9.523], [5.442, 8.989, 9.541], [4.0, 5.23, 12.43], [6.092, 4.233, 8.48], [1.099, 0.439, 11.114], [2.488, 2.455, 7.001], [8.942, 10.105, 8.361], [6.124, 3.7, 6.937], [1.508, 7.546, 6.222], [8.492, 1.073, 5.45], [8.37, 3.245, 14.082], [8.697, 0.323, 9.79], [9.847, 6.479, 10.597], [3.309, 4.565, 8.467], [6.03, 0.002, 5.349], [0.724, 1.404, 5.372], [5.627, 5.49, 12.754], [3.688, 2.795, 20.96], [5.438, 3.912, 21.241], [0.191, 5.322, 20.759], [5.431, 5.283, 22.71], [3.568, 9.315, 17.018], [5.498, 2.75, 17.321], [7.047, 10.356, 18.497], [7.191, 1.329, 22.351], [7.189, 0.072, 20.769], [8.992, 4.461, 19.112], [1.937, 0.033, 22.723], [2.31, 2.509, 13.677], [7.186, 8.046, 20.952], [3.83, 1.396, 16.836], [1.928, 9.372, 19.101], [8.237, 6.664, 17.664], [4.012, 10.254, 15.313], [3.803, 0.106, 18.634], [1.761, 8.142, 17.321], [0.326, 0.204, 18.646], [3.676, 5.323, 20.76], [7.136, 5.33, 18.619], [8.942, 3.911, 21.244], [8.935, 5.285, 22.711], [1.716, 4.136, 18.991], [5.506, 3.95, 19.133], [8.944, 0.033, 22.721], [5.439, 0.034, 22.724], [5.436, 9.164, 21.251], [3.925, 5.412, 18.681], [3.685, 0.071, 20.767], [2.126, 1.364, 18.843], [0.191, 2.796, 20.962], [3.682, 6.574, 22.345], [1.939, 3.913, 21.248], [2.101, 2.821, 17.48], [0.19, 0.073, 20.763], [0.184, 8.047, 20.955], [5.442, 2.476, 22.771], [1.931, 7.726, 22.774], [0.1, 7.471, 18.17], [5.419, 9.334, 19.15], [5.92, 10.497, 14.589], [3.69, 1.326, 22.351], [9.16, 7.69, 15.361], [8.97, 9.973, 19.061], [5.478, 1.296, 18.769], [1.941, 2.475, 22.778], [5.436, 7.723, 22.773], [2.407, 6.48, 18.139], [5.482, 6.496, 18.493], [7.183, 6.576, 22.34], [7.179, 1.36, 16.979], [7.181, 5.322, 20.755], [0.133, 5.546, 18.496], [8.936, 9.164, 21.247], [0.19, 1.324, 22.351], [0.662, 9.897, 16.756], [0.124, 5.086, 16.521], [0.142, 6.309, 14.989], [7.192, 2.797, 20.957], [8.932, 7.726, 22.772], [1.583, 7.404, 15.458], [0.062, 1.784, 17.348], [1.934, 9.164, 21.248], [3.684, 8.046, 20.961], [1.557, 2.76, 15.555], [3.782, 3.981, 17.214], [1.935, 5.284, 22.722], [8.94, 2.476, 22.778], [2.318, 0.595, 14.569], [0.184, 6.578, 22.345], [2.376, 2.552, 9.923], [5.796, 2.832, 15.162], [0.326, 0.927, 15.503], [7.238, 1.397, 15.007], [0.32, 2.319, 13.345], [6.858, 4.284, 16.936], [6.735, 7.852, 11.633], [9.036, 0.358, 14.761], [6.816, 4.847, 14.806], [8.244, 8.637, 13.581], [3.339, 4.23, 13.498]]}, "structure_after_r2SCAN": {"cell_angstrom": [10.5, 10.5, 28.0], "elements": "O Si O O O Si Si Si Si O O Si O O O O Si O O O O O O Si O Si O O O O O Si O O O O Si O O Si O O Si O Si Si O O O Si Si Si Si O Si Si O Si O O O Si Si O O O O O O O O O O Hf O O O Hf Hf Hf O O O Hf O O O O Hf Hf Hf Hf O Hf Hf O O O O O Hf Hf O O O Hf Hf Hf O O O O O O O Hf O O O O O O O Hf O O Hf Hf Hf O O Hf O O O O Hf O O O O O O Hf O O Zr Zr O O O O Dy Dy O", "tags": "10011101111111000001100011010111011110101011100001010001110100000111000122221112212121111111212211222121222122221112111221121212211122112211221211111111111", "positions_angstrom": [[4.517, 9.255, 11.854], [4.524, 10.298, 5.885], [1.972, 4.996, 6.431], [3.364, 0.151, 9.762], [4.058, 4.634, 10.927], [8.326, 7.726, 16.357], [3.104, 3.962, 7.002], [0.215, 5.408, 11.487], [5.891, 9.263, 11.056], [0.977, 8.609, 10.226], [0.596, 5.816, 13.009], [0.839, 9.462, 11.618], [3.47, 1.661, 12.002], [7.346, 2.65, 10.194], [4.598, 0.019, 7.523], [3.506, 0.895, 5.222], [0.924, 6.164, 6.896], [7.426, 4.479, 6.278], [9.435, 8.549, 8.595], [9.772, 4.061, 11.584], [6.729, 0.151, 11.303], [1.912, 10.171, 6.827], [0.801, 6.593, 8.466], [9.848, 1.529, 6.23], [2.015, 8.946, 12.624], [7.042, 6.327, 11.848], [3.828, 8.836, 5.661], [8.753, 1.652, 12.13], [4.62, 3.964, 6.334], [8.187, 6.371, 12.953], [7.194, 5.388, 10.556], [10.496, 7.589, 9.462], [3.237, 8.404, 8.18], [4.168, 8.688, 14.254], [7.938, 9.22, 16.79], [1.542, 5.001, 10.624], [2.611, 1.213, 10.719], [7.57, 10.186, 7.478], [7.232, 7.095, 15.339], [2.565, 8.672, 6.705], [9.91, 9.241, 12.312], [9.697, 3.078, 6.636], [7.88, 1.232, 10.814], [3.544, 6.843, 12.365], [3.516, 8.402, 12.829], [2.15, 1.126, 6.105], [9.974, 0.565, 7.543], [9.91, 5.659, 6.512], [6.497, 2.114, 6.866], [2.801, 4.205, 9.975], [7.138, 0.727, 6.295], [9.672, 2.906, 12.723], [8.919, 4.444, 6.984], [8.658, 4.427, 8.603], [4.135, 9.626, 8.808], [7.339, 4.15, 9.516], [5.488, 9.057, 9.509], [4.178, 5.366, 12.374], [6.092, 4.233, 8.48], [1.213, 0.5, 11.175], [2.488, 2.455, 7.001], [8.942, 10.105, 8.361], [6.124, 3.7, 6.937], [1.508, 7.546, 6.222], [8.492, 1.073, 5.45], [8.767, 3.356, 14.005], [8.749, 0.367, 9.774], [9.926, 6.564, 10.615], [3.309, 4.565, 8.467], [6.03, 0.002, 5.349], [0.724, 1.404, 5.372], [5.793, 5.61, 12.699], [4.375, 2.919, 20.804], [6.125, 4.036, 21.086], [0.878, 5.446, 20.604], [6.118, 5.407, 22.555], [4.219, 9.42, 16.83], [6.109, 2.836, 17.174], [7.7, 10.487, 18.355], [7.878, 1.453, 22.195], [7.876, 0.196, 20.613], [9.664, 4.569, 18.959], [2.624, 0.157, 22.567], [2.655, 2.622, 13.546], [7.872, 8.17, 20.796], [4.443, 1.484, 16.682], [2.623, 9.443, 18.934], [8.842, 6.781, 17.533], [4.588, 10.389, 15.138], [4.449, 0.186, 18.476], [2.432, 8.22, 17.107], [0.989, 0.256, 18.516], [4.363, 5.447, 20.604], [7.8, 5.388, 18.457], [9.629, 4.035, 21.088], [9.622, 5.409, 22.556], [2.406, 4.237, 18.85], [6.172, 4.046, 18.971], [9.63, 0.157, 22.565], [6.126, 0.158, 22.568], [6.123, 9.288, 21.096], [4.586, 5.507, 18.526], [4.372, 0.195, 20.612], [2.778, 1.455, 18.692], [0.878, 2.92, 20.806], [4.369, 6.698, 22.189], [2.626, 4.037, 21.092], [2.73, 2.907, 17.336], [0.877, 0.197, 20.608], [0.871, 8.171, 20.799], [6.129, 2.6, 22.615], [2.618, 7.85, 22.619], [0.769, 7.565, 17.973], [6.094, 9.448, 18.985], [6.552, 10.44, 14.373], [4.377, 1.45, 22.195], [9.614, 7.779, 15.213], [9.625, 10.047, 18.906], [6.104, 1.408, 18.633], [2.628, 2.599, 22.622], [6.123, 7.847, 22.617], [3.08, 6.57, 17.937], [6.148, 6.572, 18.323], [7.87, 6.7, 22.184], [7.753, 1.46, 16.8], [7.868, 5.446, 20.6], [0.828, 5.651, 18.374], [9.623, 9.288, 21.092], [0.877, 1.448, 22.196], [1.298, 9.96, 16.618], [0.74, 5.122, 16.434], [0.59, 6.393, 14.953], [7.879, 2.921, 20.802], [9.619, 7.85, 22.616], [2.101, 7.441, 15.281], [0.643, 1.829, 17.285], [2.621, 9.288, 21.092], [4.371, 8.171, 20.805], [2.047, 2.83, 15.45], [4.407, 4.072, 17.06], [2.622, 5.408, 22.566], [9.627, 2.6, 22.622], [2.87, 0.732, 14.449], [0.871, 6.702, 22.189], [2.371, 2.633, 9.947], [6.273, 2.877, 15.007], [0.864, 0.997, 15.441], [7.774, 1.487, 14.826], [0.679, 2.464, 13.185], [7.472, 4.374, 16.742], [6.802, 7.967, 11.576], [9.579, 0.544, 14.71], [7.209, 4.944, 14.656], [8.324, 8.647, 13.595], [3.582, 4.385, 13.489]]}, "notes_on_the_results": {"known_limit": "Where our DFT code holds a lanthanide's 4f shell in the core, it uses pslibrary's PAW files with an added f projector. That projector was set by agreement with VASP, so a repeat in VASP isn't wholly independent. "}, "run_times": ["melt and quench of 2 cells with the learned potential PET-MAD, 64 runs (155 atoms): 1,913 to 5,503 s each on 4 vCPUs (AMD EPYC, Intel Xeon).", "r²SCAN relaxation in our DFT code, 128 runs (155 atoms): 96 to 713 s each on 16 vCPUs (AMD EPYC, Intel Xeon).", "HSE06 single point in our DFT code, 4 runs (155 atoms): 552 to 812 s each on 16 vCPUs (AMD EPYC)."]}